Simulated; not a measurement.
{"defect": "interstitial O", "place": "4.8 Å into the amorphous SiO₂ from interface 2, amorphous La₂O₃ over amorphous SiO₂", "stack": "amorphous La₂O₃ on amorphous SiO₂", "series": ["interstitial O in a stack of amorphous La₂O₃ on amorphous SiO₂, by its depth at interface 2, amorphous La₂O₃ over amorphous SiO₂"], "model": "The clean cell has 195 atoms and is 11.0 × 11.0 Å in the plane. It repeats 13 Å of amorphous La₂O₃ and 13 Å of amorphous SiO₂, with no vacuum. The periodic stack has 13 Å of amorphous La₂O₃ and 13 Å of amorphous SiO₂, with two abrupt interfaces and no hydrogen. Both glasses were melted and quenched together, with walls to keep their cations from mixing, on the learned potential NEP89, and then annealed on the learned potential PET-MAD, while a restraint kept the layers from polarising along the normal. This one was chosen from 8 that r²SCAN relaxed, by their energies, gaps, built-in fields and odd coordinations. r²SCAN aged it by keeping whichever of 280 local disturbances lowered it, and relaxed its atoms and its period at a fixed area. It is one model of many possible local structures.", "method": "Plane-wave PAW DFT in our DFT code, with waves that fade out about a cutoff of 510 eV and end at 561, the one k-point (¼, ¼, ¼) and 0.01 eV of Gaussian smearing. The meta-GGA r²SCAN and the screened hybrid HSE06 each relaxed all the atoms, at a fixed lattice. The learned potential PET-MAD, which knows no charge, relaxed 74 starts near this site and proposed 30 forms. Rough neutral single points, and then the relaxed states' orbitals, suggested which charges could be stable with the Fermi level between about -1.6 and 5.3 eV on HSE06's scale below. No charge past ±4 was tried, nor past ±2 in a cell that differs from the clean one only by an O atom or an added H. r²SCAN relaxed the likeliest forms, and some that were built by rule, with the charge +1, 0, −1 or −2. In each charge that it held, it also relaxed any new form among the lowest two that another learned potential found from those forms and 32 or more distortions. That search had two rounds, whose starts and forms are counted together, repeats included. The second had more and other distortions, and handed up to twice as many forms to r²SCAN. HSE06 relaxed the lowest of them and further starts, with the charge 0, −1 or −2. Each charge's lowest state was then solved again, in every functional, with a free spin and a search for lower electronic states. A charge counts only if it stays at the defect. Its periodic images are removed by this study's own solution of Komsa and Pasquarello's model, with a Gaussian charge and a fitted dipole between layers of calculated permittivity, lined up at the far atoms. As a check, HSE06 relaxed each state again in a cell of twice the area, without that search. A layer's band edges are calculated apart, in the same functional on a k-mesh, and lined up by the potential at its inner atoms. They are the bulk material's, and lack a thin layer's confinement, though a monolayer's are those of the lone sheet. A crystal's have r²SCAN's shift from spin–orbit coupling, which nothing else has, and a glass's lie in the tails of its bands. No energy has vibrations or temperature.", "known_errors": "Against 10 measured levels of dangling bonds at Si and SiC under SiO₂, HSE06 was 0.58 eV off on average (28% of the gap). That failed our check, as it did no better between like cases than predicting no change. On Si its +1/0 levels were on average 0.31 eV too low (28%), and its 0/−1 levels 0.13 eV too high (12%). On SiC those of a C adatom over a second-layer C, which may not be the measured centre, were 2.01 eV too high (62%). Against 46 measured levels of main-group defects in bulk crystals, placed in the middle of such stacks' channels, HSE06 gave a value for 43, and was 0.13 eV off on average (7% of the gap). That missed our marks, but beat predicting no change between like cases. Against 24 measured levels of transition metals placed likewise, HSE06 was 0.18 eV off on average (13% of the gap). That passed our check. Against 9 measured levels in insulators, which are less surely assigned, HSE06 gave a value for 7, and was 0.54 eV off on average (8% of the insulator's calculated gap), mostly too low. That missed our marks, but beat predicting no change between like cases. Against 36 measured valence offsets at insulators, HSE06 was 0.73 eV off on average (36% of their size), mostly too low. That missed our marks, but beat predicting no change between like cases. HSE06's isotropic hyperfine couplings were a median of 22% from 9 measured ones. That missed our marks, but beat predicting no change between like cases. A 4×4 k-mesh moved r²SCAN's formation energies of seven defects by up to 0.03 eV (about 1%) in a stack on Si that is 12 Å wide, and a Si vacancy's by 0.18 eV (about 5%) in one of 11 Å. The search for forms had one round unless the method says two, and it can miss a lower one, above all in a glass. After one round, a harder search put some charge over 0.1 eV lower in r²SCAN in 18 of 70 random defects, by 0.55 eV on average (19% of those formation energies) and up to 1.3. After two, a third round did so in 8 of 50 others, by 0.47 eV on average (23% of those formation energies) and up to 1.0. A state with fewer than two unpaired electrons had our DFT code's light search for lower electronic states, and its standard one lowered none of 180 such states. In 139 defects, VASP's r²SCAN levels on the same structures differed by 0.02 eV on average (0.8% of the first layer's HSE06 gap).", "notes": ["In charge 0 and −1 the atoms ended in different forms in HSE06 and r²SCAN, so part of their difference is one of structure.", "In HSE06's charge −2 the added atom has displaced one of the stack's own, which leaves O143 as the interstitial. ", "The defect may have further levels in its own layer's wider gap, since a charge whose orbital lies in the bands of amorphous La₂O₃ can't be kept on it here.", "In the cell of twice the area, the stack rearranged far from the defect in charge −2, so that gives no check."], "conventions": "Edges, levels and orbitals count from each functional's own valence edge of amorphous La₂O₃, where that layer comes nearest to the defect. A formation energy has the Fermi level there, and exchanges atoms with O₂ molecules. Atoms keep their numbers in the clean stack. The near atoms' places count from the defect's centre, with z across the layers. Each is at its periodic image nearest that, so a bond may cross the cell's edge. An IAO charge is an atom's charge in our DFT code's intrinsic atomic orbitals. A distortion includes any shift of whole layers against each other, which so small a cell can exaggerate.", "band_edges_eV": {"HSE06": {"amorphous La₂O₃": {"valence": 0.0, "conduction": 4.72}, "amorphous SiO₂": {"valence": -2.21, "conduction": 5.26}}, "HISS": {"amorphous La₂O₃": {"valence": 0.0, "conduction": 5.35}, "amorphous SiO₂": {"valence": -2.5, "conduction": 6.04}}, "TASK": {"amorphous La₂O₃": {"valence": 0.0, "conduction": 4.85}, "amorphous SiO₂": {"valence": -2.27, "conduction": 6.23}}, "r²SCAN": {"amorphous La₂O₃": {"valence": 0.0, "conduction": 3.73}, "amorphous SiO₂": {"valence": -2.04, "conduction": 4.32}}}, "lowest held charges as the Fermi level rises through the gap of amorphous La₂O₃": {"HSE06": ["0", "−2"], "HISS": ["0", "−2"], "TASK": ["0", "−2"], "r²SCAN": ["0", "−2"]}, "charge_transition_levels": [{"charges": "0/−1", "eV": {"HSE06": 1.74, "HISS": 2.1, "TASK": 0.96, "r²SCAN": 0.82}, "against amorphous La₂O₃": {"in the gap": ["HSE06", "HISS", "TASK", "r²SCAN"]}, "in_HSE06": {"both_charges_can_be_the_lowest": false, "note": "The two charges differ in their bonds, so the distortion and any relaxation energy include that rebonding, which may have a barrier.", "from the edges of amorphous La₂O₃, eV": {"over_valence": 1.74, "under_conduction": 2.99}, "from the edges of amorphous SiO₂, eV": {"over_valence": 3.95, "under_conduction": 3.53}, "eV in a cell of twice the area": 1.7}}, {"charges": "0/−2", "eV": {"HSE06": 1.47, "HISS": 1.96, "TASK": 0.65, "r²SCAN": 0.71}, "against amorphous La₂O₃": {"in the gap": ["HSE06", "HISS", "TASK", "r²SCAN"]}, "in_HSE06": {"both_charges_can_be_the_lowest": true, "note": "The two charges differ in their bonds, so the distortion and any relaxation energy include that rebonding, which may have a barrier.", "from the edges of amorphous La₂O₃, eV": {"over_valence": 1.47, "under_conduction": 3.25}, "from the edges of amorphous SiO₂, eV": {"over_valence": 3.69, "under_conduction": 3.79}}}, {"charges": "−1/−2", "eV": {"HSE06": 1.21, "HISS": 1.82, "TASK": 0.34, "r²SCAN": 0.6}, "against amorphous La₂O₃": {"in the gap": ["HSE06", "HISS", "TASK", "r²SCAN"]}, "in_HSE06": {"both_charges_can_be_the_lowest": false, "note": "The two charges differ in their bonds, so the distortion and any relaxation energy include that rebonding, which may have a barrier.", "from the edges of amorphous La₂O₃, eV": {"over_valence": 1.21, "under_conduction": 3.51}, "from the edges of amorphous SiO₂, eV": {"over_valence": 3.42, "under_conduction": 4.05}, "at the fixed atoms of charge −1": {"vertical_level_eV": 4.74, "relaxation_energy_eV": 3.53}}}], "U = E(q+1) + E(q−1) − 2E(q), in eV, by q": {"−1": {"HSE06": -0.52, "HISS": -0.28, "TASK": -0.63, "r²SCAN": -0.22}}, "charge_states": [{"charge": "0", "formation_energy_eV": {"HSE06": 1.46, "HISS": 1.47, "r²SCAN": 1.36}, "in_HSE06": {"net_spin_moment_mu_B": 0, "atoms": [{"atom": "O196", "bonds_angstrom": {"O173": 1.435, "Si109": 1.648}, "bond_angles_degrees": [108.0], "iao_charge": -0.47}, {"atom": "Si109", "bonds_angstrom": {"O149": 1.596, "O164": 1.597, "O69": 1.613, "O196": 1.648}, "bond_angles_degrees": [106.1, 107.7, 108.5, 108.9, 109.7, 115.8], "iao_charge": 1.84, "iao_charge_in_the_clean_stack": 1.85}, {"atom": "O173", "bonds_angstrom": {"O196": 1.435, "Si105": 1.658}, "bond_angles_degrees": [117.4], "iao_charge": -0.48, "iao_charge_in_the_clean_stack": -0.91}], "new_bonds_angstrom": {"Si109–O196": 1.65, "O173–O196": 1.44}, "broken_bonds_angstrom": {"Si109–O173": 2.5}, "largest_move_of_a_host_atom_angstrom": {"within 5 Å": 0.75, "beyond": 0.41}, "localised_orbitals": [{"eV": -1.75, "spin": "both", "filling": 1.0, "share_on_the_near_atoms": 0.73, "largest_shares": {"O196": 0.31, "O173": 0.29}}], "included_correction_for_periodic_images_eV": 0.0, "near_atoms_angstrom": {"O196": [0.0, 0.0, 0.0], "O173": [0.28, 0.66, 1.24], "Si109": [1.38, 0.0, -0.9], "O149": [1.06, -0.88, -2.2], "O69": [1.68, 1.52, -1.33], "Si105": [0.23, 2.32, 1.26], "O164": [2.68, -0.61, -0.19], "O65": [-0.74, 2.9, 0.11], "O127": [-0.56, -3.17, -1.09], "O61": [1.76, 2.87, 1.12], "O179": [-2.09, -1.52, -2.5], "O37": [-0.27, 2.76, 2.71], "O182": [2.69, -2.06, 1.95], "Si121": [3.44, -1.81, 0.54], "O156": [0.7, -3.7, 1.28], "Si103": [-1.17, -2.86, -2.57], "O174": [0.47, -2.15, 3.38]}}, "change of HSE06's formation energy in a cell of twice the area, eV": 0.05, "higher_forms_without_the_electronic_search": {"r²SCAN": [{"eV_higher": 0.04, "net_spin_moment_mu_B": 0, "new_bonds_angstrom": {"Si109–O196": 1.65, "O173–O196": 1.47}, "broken_bonds_angstrom": {"Si109–O173": 2.51}}, {"eV_higher": 0.22, "net_spin_moment_mu_B": 0, "new_bonds_angstrom": {"Si109–O196": 1.65, "O173–O196": 1.46}, "broken_bonds_angstrom": {"Si109–O173": 2.52}}, {"eV_higher": 0.32, "net_spin_moment_mu_B": 0, "new_bonds_angstrom": {"Si109–O196": 1.66, "O149–O196": 1.47}, "broken_bonds_angstrom": {"Si109–O149": 2.26}}, {"eV_higher": 0.37, "net_spin_moment_mu_B": 0, "new_bonds_angstrom": {"Si100–O196": 1.67, "O127–O196": 1.47}, "broken_bonds_angstrom": {"Si100–O127": 2.35}}, {"eV_higher": 0.48, "net_spin_moment_mu_B": 0, "new_bonds_angstrom": {"Si91–O196": 1.71, "O182–O196": 1.47}, "broken_bonds_angstrom": {"Si91–O182": 2.64}}, {"eV_higher": 1.5, "net_spin_moment_mu_B": 0, "new_bonds_angstrom": {"Si109–O196": 1.73, "O164–O196": 1.55}}]}}, {"charge": "−1", "formation_energy_eV": {"HSE06": 3.19, "HISS": 3.57, "r²SCAN": 2.18}, "in_HSE06": {"net_spin_moment_mu_B": 1, "atoms": [{"atom": "O196", "bonds_angstrom": {"Si109": 1.649}, "iao_charge": -0.55}], "new_bonds_angstrom": {"Si109–O196": 1.65}, "largest_move_of_a_host_atom_angstrom": {"within 5 Å": 0.48, "beyond": 0.33}, "hirshfeld_spins": {"O196": 0.83}, "hyperfine_couplings_MHz": [{"atom": "O196", "isotope": "O-17", "isotropic": -44.4, "principal_values": [-319.0, 91.2, 94.8]}, {"atom": "O173", "isotope": "O-17", "isotropic": -47.1, "principal_values": [-80.4, -30.5, -30.3]}, {"atom": "Si109", "isotope": "Si-29", "isotropic": 46.0, "principal_values": [43.9, 46.5, 47.6]}, {"atom": "O149", "isotope": "O-17", "isotropic": -21.4, "principal_values": [-35.8, -14.3, -14.1]}], "localised_orbitals": [{"eV": -0.83, "spin": "up", "filling": 1.0, "share_on_the_near_atoms": 0.58, "largest_shares": {"O196": 0.37, "O149": 0.07, "O173": 0.06}}, {"eV": -0.49, "spin": "up", "filling": 1.0, "share_on_the_near_atoms": 0.83, "largest_shares": {"O173": 0.37, "O196": 0.22, "O149": 0.12, "O164": 0.06}}, {"eV": -0.3, "spin": "down", "filling": 1.0, "share_on_the_near_atoms": 0.91, "largest_shares": {"O196": 0.71}}, {"eV": 4.27, "spin": "down", "filling": 0.0, "share_on_the_near_atoms": 0.98, "largest_shares": {"O196": 0.79}}], "included_correction_for_periodic_images_eV": 0.14, "near_atoms_angstrom": {"O196": [-0.43, -0.47, -0.49], "Si109": [1.12, 0.05, -0.65], "O173": [0.75, 0.78, 0.9], "O69": [1.58, 1.52, -1.31], "O149": [1.19, -0.77, -2.18], "Si105": [0.41, 2.31, 1.13], "O164": [2.51, -0.7, -0.13], "O65": [-0.68, 2.92, 0.08], "O127": [-0.59, -3.21, -1.09], "O179": [-2.11, -1.53, -2.52], "O37": [-0.16, 2.68, 2.62], "O61": [1.84, 3.13, 1.07], "Si121": [3.39, -1.81, 0.54], "O156": [0.71, -3.71, 1.29], "Si103": [-1.16, -2.85, -2.57], "O182": [2.76, -2.13, 2.01], "O174": [0.49, -2.18, 3.4]}}, "change of HSE06's formation energy in a cell of twice the area, eV": 0.02, "higher_forms_without_the_electronic_search": {"HSE06": [{"eV_higher": 0.04, "net_spin_moment_mu_B": 1, "new_bonds_angstrom": {"Si91–O196": 1.62, "Si121–O196": 1.77}, "broken_bonds_angstrom": {"Si91–O182": 3.21}}], "r²SCAN": [{"eV_higher": 0.09, "net_spin_moment_mu_B": 1, "new_bonds_angstrom": {"Si109–O196": 1.65}}, {"eV_higher": 0.2, "net_spin_moment_mu_B": 1, "new_bonds_angstrom": {"Si109–O196": 1.82, "Si121–O196": 1.91}}]}}, {"charge": "−2", "formation_energy_eV": {"HSE06": 4.41, "HISS": 5.39, "r²SCAN": 2.78}, "in_HSE06": {"net_spin_moment_mu_B": 0, "atoms": [{"atom": "O196", "bonds_angstrom": {"Si91": 1.603, "Si121": 1.803, "La9": 2.633}, "bond_angles_degrees": [100.6, 100.6, 133.8], "iao_charge": -0.9}, {"atom": "La6", "bonds_angstrom": {"O188": 2.349, "O76": 2.359, "O53": 2.432, "O39": 2.475, "O154": 2.504, "O176": 2.745, "O138": 3.144}, "iao_charge": 1.23, "iao_charge_in_the_clean_stack": 1.23}, {"atom": "O137", "bonds_angstrom": {"La29": 2.34, "La16": 2.379, "La22": 2.532}, "bond_angles_degrees": [90.7, 97.7, 146.4], "iao_charge": -0.77, "iao_charge_in_the_clean_stack": -0.79}, {"atom": "La8", "bonds_angstrom": {"O132": 2.293, "O153": 2.337, "O66": 2.343, "O178": 2.572, "O81": 2.69, "O56": 2.793, "O195": 3.089}, "iao_charge": 1.09, "iao_charge_in_the_clean_stack": 1.1}, {"atom": "O168", "bonds_angstrom": {"La12": 2.308, "La3": 2.554, "La19": 2.621, "La11": 2.722}, "bond_angles_degrees": [89.9, 93.7, 101.5, 109.1, 121.7, 134.3], "iao_charge": -0.78, "iao_charge_in_the_clean_stack": -0.77}, {"atom": "La19", "bonds_angstrom": {"O74": 2.371, "O184": 2.376, "O153": 2.427, "O48": 2.452, "O168": 2.621, "O131": 2.642}, "iao_charge": 1.16, "iao_charge_in_the_clean_stack": 1.16}, {"atom": "O177", "bonds_angstrom": {"La7": 2.175, "La4": 2.361, "La28": 2.565}, "bond_angles_degrees": [90.7, 117.9, 139.4], "iao_charge": -0.7, "iao_charge_in_the_clean_stack": -0.7}, {"atom": "Si91", "bonds_angstrom": {"O196": 1.603, "O156": 1.63, "O83": 1.637, "O174": 1.665}, "bond_angles_degrees": [103.0, 103.1, 106.4, 106.6, 114.3, 121.7], "iao_charge": 1.75, "iao_charge_in_the_clean_stack": 1.76}], "new_bonds_angstrom": {"La6–O176": 2.74, "La8–O81": 2.69, "La9–O196": 2.63, "La19–O168": 2.62, "La32–O86": 3.0, "Si91–O196": 1.6, "Si117–O182": 1.98, "Si121–O196": 1.8}, "broken_bonds_angstrom": {"La6–O137": 3.41, "La8–O168": 3.42, "La19–O177": 3.27, "Si91–O182": 3.72}, "largest_move_of_a_host_atom_angstrom": {"within 5 Å": 2.22, "beyond": 0.62}, "included_correction_for_periodic_images_eV": 0.34, "near_atoms_angstrom": {"O173": [0.35, 0.63, 0.47], "Si109": [1.51, 0.16, -0.59], "O149": [1.03, -0.83, -1.78], "Si105": [0.29, 2.17, 0.97], "O164": [2.73, -0.47, 0.15], "O69": [1.88, 1.56, -1.34], "O65": [-0.66, 2.96, -0.08], "O127": [-0.67, -3.12, -0.99], "O61": [1.83, 2.73, 1.01], "O37": [-0.25, 2.45, 2.47], "O179": [-2.06, -1.43, -2.54], "O196": [2.33, -1.96, 2.07], "Si103": [-1.17, -2.77, -2.5], "Si121": [3.57, -1.77, 0.77], "O156": [0.51, -3.83, 1.34], "Si91": [1.39, -3.17, 2.54], "O174": [0.24, -2.51, 3.54], "O188": [0.44, 0.09, 4.54], "O138": [-3.05, 1.81, 2.9], "O154": [-2.94, -0.52, 3.97], "O182": [4.69, -1.53, 1.98], "La6": [-1.55, 0.89, 5.5], "O53": [-0.13, 2.81, 5.06], "O83": [2.28, -4.09, 3.56], "La9": [3.84, -1.66, 4.21], "O176": [-0.95, -1.78, 5.74], "O76": [-0.02, 0.93, 7.3], "O39": [-3.19, -0.24, 6.98], "O137": [-2.52, 3.4, 7.59], "O56": [0.24, -4.43, 7.66], "La16": [-0.83, 2.4, 8.93], "O66": [-0.02, -1.41, 9.52], "La29": [-4.79, 3.93, 7.39], "La22": [-1.97, -5.18, 8.1], "O81": [2.71, -2.99, 8.97], "La7": [-4.03, 0.1, -9.02], "O132": [-1.8, -3.51, 9.87], "O48": [0.1, -1.68, -10.57], "O195": [-0.71, 4.63, 9.72], "La8": [0.45, -3.57, 10.3], "O177": [-3.61, -0.6, -11.04], "O74": [-3.11, -3.86, -11.12], "O178": [2.03, 5.46, 10.81], "La11": [-3.59, -4.26, 11.16], "La3": [0.26, 4.3, 11.82], "La19": [-1.39, -2.68, -12.24], "O153": [0.57, -2.49, 12.37], "O131": [-1.1, -0.08, -12.63], "La28": [-3.2, 0.34, 12.65], "O184": [-3.28, -2.18, 12.45], "La4": [-4.98, -2.31, -11.93], "La12": [-2.79, 4.56, -12.02], "O168": [-1.49, -5.06, 12.69]}}, "higher_forms_without_the_electronic_search": {"r²SCAN": [{"eV_higher": 0.39, "net_spin_moment_mu_B": 0, "new_bonds_angstrom": {"La2–O160": 2.99, "La14–O56": 2.5, "La30–O156": 2.79, "La32–O51": 3.09, "Si91–O196": 1.67, "Si121–O196": 1.77}, "broken_bonds_angstrom": {"La10–O81": 3.4, "La14–O79": 3.72, "La30–O51": 3.41, "La30–O56": 3.83}}, {"eV_higher": 0.83, "net_spin_moment_mu_B": 0, "new_bonds_angstrom": {"La2–O160": 3.1, "La6–O176": 2.83, "La32–O86": 3.09, "Si100–O196": 1.78, "Si121–O196": 1.73}, "broken_bonds_angstrom": {"La6–O137": 3.2}}, {"eV_higher": 1.21, "net_spin_moment_mu_B": 0, "new_bonds_angstrom": {"La32–O86": 3.04, "Si103–O196": 1.71, "Si109–O196": 1.61}, "broken_bonds_angstrom": {"La6–O137": 3.17}}]}}], "to_add_to_HSE06's_formation_energies_eV": {"with O from amorphous SiO₂ that is in equilibrium with the element Si": 4.29}, "charges_tried_and_not_held": {"r²SCAN": {"+1": "a hole lay in the stack's own filled states, wholly or in part"}}, "agreement_of_the_functionals": {"formation_energies_of_one_sign": "3 of 3"}, "run_times": ["r²SCAN relaxation in our DFT code (195 atoms): 94 s on 16 vCPUs (AMD EPYC).", "search of the defect's forms with the learned potential PET-MAD, 2 runs (196 atoms): 222 to 284 s each on 16 vCPUs (AMD EPYC, Intel Xeon).", "r²SCAN single point with a search for lower states in our DFT code (195 atoms): 114 s on 16 vCPUs (AMD EPYC).", "r²SCAN rough single points on the proposed forms in our DFT code, 8 runs (196 atoms): 106 to 166 s each on 16 vCPUs (AMD EPYC 9755, Intel Xeon 6975P-C).", "r²SCAN relaxation in our DFT code, 30 runs (195 to 196 atoms): 13 to 34 s each on one H100.", "relaxations with a learned potential, and not DFT, 6 runs (196 atoms): 6 to 17 s each on one shared H100.", "r²SCAN single point with a search for lower states in our DFT code, 6 runs (196 atoms): 11 to 13 s each on one H100.", "HSE06 relaxation in our DFT code (195 atoms): 438 s on 16 vCPUs (AMD EPYC).", "HSE06 single point with a search for lower states in our DFT code (195 atoms): 28 s on one H200.", "HSE06 relaxation in our DFT code, 9 runs (196 to 391 atoms): 18 to 113 s each on one H100.", "HSE06 single point with a search for lower states in our DFT code, 4 runs (196 atoms): 30 to 66 s each on one H100.", "HISS single point with a search for lower states in our DFT code, 3 runs (196 atoms): 43 to 47 s each on one H100.", "HISS single point with a search for lower states in our DFT code (195 atoms): 43 s on one H200.", "TASK single point with a search for lower states in our DFT code, 3 runs (196 atoms): 12 to 13 s each on one H100.", "TASK single point with a search for lower states in our DFT code (195 atoms): 116 s on 16 vCPUs (AMD EPYC)."]}